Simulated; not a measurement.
{"formula": "Y2(CO3)2(C2O4)·2H2O", "space_group": "Cmcm", "property": "band gap", "method": {"name": "HSE06, without phonons or spin–orbit coupling, but for the values that name the coupling", "program": "dft"}, "structure": {"cell": {"a": 14.932, "b": 7.771, "c": 9.49}, "sites": [["Y", "8e", 0.2076, 0, 0], ["H", "16h", 0.1001, 0.3954, 0.0042], ["C", "8f", 0, 0.099, 0.0069], ["C", "8g", 0.2241, 0.8071, 0.25], ["O", "8e", 0.3638, 0, 0], ["O", "8g", 0.1784, 0.9485, 0.25], ["O", "16h", 0.075, 0.171, 0.0118], ["O", "16h", 0.2468, 0.2548, 0.6309]], "relaxed_in": "r²SCAN+rVV10", "starting_structure": "a calculated one from the Materials Project"}, "values": {"band_gap_eV": 5.41, "gap_type": "direct", "valence_top_at": "Γ", "conduction_bottom_at": "Γ", "least_direct_gap_eV": 5.41, "band_gap_with_spin_orbit_eV": 5.41}, "ground_state": {"method": "r²SCAN+rVV10", "program": "dft", "energy_above_hull_meV_per_atom": 4, "band_gap_eV": 4.04, "magnetic_order": "none"}, "notes_on_the_results": {"notes": ["Spin–orbit coupling doesn't change the gap in r²SCAN on this structure, and so is taken not to change HSE06's.", "The remaining notes are on the crystal's structure and ground state.", "The crystal's relaxation began in space group C222_1 with 44 atoms in the primitive cell, and ended within 0.03 Å of the higher symmetry of space group Cmcm."], "on_the_method": {"known_error": "In our tests on crystals other than halides to which it gave 4 to 6 eV, HSE06 missed 14 measured band gaps by 0.4 eV on average, nearly always too narrow, and 28 edges of absorption by as much, either way."}}, "run_times": {"this_property": ["HSE06 single point with band energies (44 atoms, 16 k-points, bands at 4 k-points): 55 s on 16 vCPUs (AMD EPYC).", "r²SCAN single point (44 atoms, 3×3×3 k-mesh): 20 s on 4 vCPUs (AMD EPYC).", "r²SCAN single point (44 atoms, 72 k-points): 12 s on 16 vCPUs (AMD EPYC).", "r²SCAN single point with band energies, 2 runs (44 atoms, 3×3×3 k-mesh): 9 s (bands at 10 k-points) and 14 s (bands at 49 k-points) on 16 vCPUs (AMD EPYC).", "r²SCAN+SOC single point with band energies (44 atoms, 3×3×3 k-mesh, with a search for the band edges over many further k-points): 43 s on 16 vCPUs (AMD EPYC).", "Together these used 37 vCPU-minutes.", "Of these, the runs added for a study of the band edges with spin–orbit coupling (methods run: r²SCAN, r²SCAN+SOC) used 22 vCPU-minutes.", "A calculation may also rest on runs that weren't added for it."]}}